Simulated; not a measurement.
{"material": "amorphous SiO₂/largely crystalline HfO₂ with an oxide layer of 50% Tl and 50% Y", "family": "dipole layers between amorphous silica and largely crystalline hafnia", "design": {"dopant": "Y", "codopant": "Tl", "share": 50}, "added_cations_1e14_per_cm2": {"Tl": 3.63, "Y": 3.63}, "method": "Learned potentials made this structure. NEP89 quenched the two films, and PET-MAD relaxed them, and then, with every mass set to 25 u, melted the middle of the stack at 5000 K, held it at 3200 K for 4.5 ps, cooled it to 1400 K in 9 ps and then to 100 K, and relaxed it. r²SCAN at 500 eV (PAW, Γ point, dipole correction) then relaxed it for up to 12 steps, towards 0.12 eV/Å. Atoms tagged 0 stayed where the potentials put them, and those tagged 2 moved as one body. The undoped stacks' and crystalline oxides' values were calculated beforehand in the DFT code, with the same PAW files. A threshold shift is the vacuum step of a blank, which is the same stack with a layer of HfO₂, less this stack's.", "check_against_measurements": "This method missed its check: for six elements, differences between mean shifts were 0.32 V off, where 0.25 was allowed and predicting no change gives 0.44. That supports a large change's direction, and not its size. The other quantities are unchecked. No measured shift was compared for Tl. Measured with Y alone, in other stacks: −0.14 V for 0.1 nm of its oxide, and −0.22 V for 0.7 nm (Zheng et al., IEEE Transactions on Electron Devices, 2022).", "limits": "There is no silicon channel, gate metal or fixed charge, and the layer was put at the interface by hand. The potentials have no explicit long-range electrostatics. PET-MAD's energies favour large dipoles more than r²SCAN's do, so it probably exaggerates differences between layers. The slab's free faces can set its gap. The melt's height is fixed by an assumed volume for each oxide, which the added thickness mostly repeats.", "note": "This is one small glass. Its step scatters from glass to glass by 0.6 to 1.2 V, depending on the layer, so only the mean of many is a prediction. A state's shares are as the DFT code divides it among the atoms, and another division would give other shares.", "zero_of_the_shifts": "The blank only adds HfO₂ to HfO₂, which should shift nothing, yet its vacuum step lies 0.26 ± 0.05 V from that of the stack with no layer, for an unknown cause. So the zero of these shifts is unsure by about that much, and those from the blank were mostly more negative than the measured ones.", "threshold_shift_of_all_cells_V": {"mean": -0.823, "standard_error": 0.08, "cells": 124, "mean_from_the_stack_with_no_layer": -0.56}, "r2SCAN": {"vacuum_step_hafnia_less_silica_eV": -1.481, "slab_gap_eV": 3.329, "highest_filled_state_shares": {"O": 0.56, "Si": 0.02, "Hf": 0.01, "Y": 0.0, "Tl": 0.4}, "lowest_empty_state_shares": {"O": 0.39, "Si": 0.0, "Hf": 0.6, "Y": 0.0, "Tl": 0.0}, "threshold_shift_V": -0.144, "largest_force_left_eV_per_angstrom": 0.07, "dopants": {"Tl": {"effective_coordination_number": 5.86, "oxygen_bond_angstrom": 2.798, "share_of_its_oxygens_on_Si": 0.88, "share_of_its_oxygens_on_Hf": 0.29}, "Y": {"effective_coordination_number": 5.37, "oxygen_bond_angstrom": 2.264, "share_of_its_oxygens_on_Si": 0.25, "share_of_its_oxygens_on_Hf": 0.79}}, "Si_O_Si_bridges": 41, "oxygens_on_one_Si": 14, "O_O_bonds": 0}, "structure_from_the_learned_potentials": {"cell_angstrom": [10.5, 10.5, 29.0], "elements": "O Si O O O O O O O O O O O Si Si Si O O Si Si O O O O Si Si O Si Si O Si O Si O O O O Si O Si Si O O O Si O O O O O Si O O O O O O O Si O Si O Si O O Si Si Si Si O O O O Hf O O O Hf O O O Hf O O Hf O O Hf Hf O O Hf O O O O Hf O O O O Hf Hf O Hf O Hf Hf O Hf O O O Hf O O Hf O O Hf O O O Hf Hf O Hf O O O O Hf Hf O O Hf O O O O O Hf O O Y Tl Tl Y Tl O O O O O Tl O O Y O Y", "tags": "1001100011101111001100100000111001101100011111010110100111100001110011001211212221112211222111111221212222212112122211212211211122122112211122211111111111111111", "positions_angstrom": [[5.627, 6.264, 18.609], [8.002, 7.991, 6.177], [7.133, 3.147, 7.548], [7.985, 6.467, 9.534], [3.076, 8.071, 9.966], [8.863, 3.274, 5.64], [6.727, 7.056, 5.791], [1.797, 2.548, 8.627], [8.783, 8.284, 13.093], [5.299, 5.265, 15.552], [1.617, 0.667, 15.51], [3.029, 1.208, 6.713], [9.944, 10.295, 12.168], [6.23, 0.495, 11.108], [0.54, 4.804, 11.196], [5.678, 9.171, 15.755], [7.755, 9.486, 5.516], [6.931, 1.698, 5.292], [8.913, 3.878, 12.92], [6.133, 6.445, 14.77], [6.109, 5.636, 7.924], [7.339, 0.576, 7.652], [10.414, 3.955, 9.957], [2.779, 5.827, 8.529], [5.842, 5.8, 6.336], [6.678, 1.872, 8.419], [9.803, 2.257, 8.096], [6.895, 0.259, 6.093], [4.469, 8.826, 9.558], [6.28, 6.148, 13.172], [1.72, 1.889, 14.403], [10.271, 7.116, 8.308], [10.006, 3.238, 6.778], [7.609, 6.725, 15.396], [7.497, 3.987, 12.148], [5.298, 10.439, 6.095], [3.47, 5.851, 11.325], [6.154, 4.882, 12.152], [10.113, 4.796, 7.224], [2.876, 5.554, 6.929], [8.895, 7.682, 8.967], [5.96, 5.282, 10.575], [9.878, 5.065, 12.31], [6.838, 1.616, 10.011], [8.799, 9.218, 11.767], [9.495, 2.407, 12.486], [8.03, 8.326, 7.762], [1.087, 6.222, 10.562], [1.516, 6.285, 6.344], [5.51, 1.216, 12.316], [0.027, 1.278, 12.018], [4.183, 9.732, 8.261], [7.43, 10.023, 11.548], [0.881, 2.665, 6.128], [4.234, 6.1, 6.206], [9.202, 8.584, 10.295], [1.365, 1.272, 12.934], [5.064, 9.961, 10.55], [2.671, 6.457, 10.09], [3.01, 3.944, 6.736], [10.464, 6.344, 6.885], [6.355, 4.455, 5.521], [4.367, 0.51, 7.299], [1.677, 3.916, 11.895], [0.382, 1.394, 10.443], [6.391, 6.266, 9.383], [2.219, 2.569, 7.047], [7.271, 3.165, 5.936], [0.325, 2.538, 9.332], [5.594, 7.678, 9.411], [9.401, 7.14, 5.878], [5.075, 1.674, 8.201], [0.427, 2.285, 20.096], [9.246, 10.169, 23.281], [4.054, 2.279, 20.136], [4.659, 10.064, 19.499], [5.746, 8.705, 21.887], [9.386, 4.917, 19.714], [2.246, 0.928, 21.701], [2.247, 3.454, 21.889], [7.497, 0.962, 23.656], [9.336, 8.334, 19.134], [0.942, 3.226, 14.768], [2.354, 6.494, 14.433], [7.495, 7.587, 22.177], [3.994, 6.213, 23.648], [2.292, 0.795, 18.037], [4.467, 4.863, 17.328], [2.246, 10.17, 23.282], [3.997, 9.021, 23.708], [9.244, 0.923, 21.698], [9.41, 1.557, 19.061], [5.285, 1.236, 17.372], [9.224, 3.502, 18.339], [10.424, 10.181, 19.119], [7.466, 8.26, 19.977], [5.731, 4.794, 19.971], [3.996, 0.963, 23.652], [2.246, 8.704, 21.89], [7.57, 4.525, 20.408], [5.747, 6.18, 21.696], [2.231, 6.387, 19.395], [3.996, 2.338, 22.181], [9.246, 3.448, 21.892], [5.746, 4.922, 23.277], [7.493, 3.773, 23.707], [3.995, 7.589, 22.179], [1.496, 7.057, 16.093], [7.495, 9.021, 23.704], [8.687, 8.339, 15.156], [0.136, 5.777, 16.327], [0.497, 3.77, 23.707], [9.103, 6.463, 18.645], [5.747, 10.172, 23.281], [9.248, 8.7, 21.889], [0.493, 6.211, 23.657], [5.591, 1.376, 19.266], [7.523, 1.614, 19.793], [9.25, 6.172, 21.696], [3.553, 1.298, 16.46], [2.24, 6.177, 21.698], [3.997, 3.772, 23.707], [9.171, 8.936, 17.223], [0.496, 10.122, 16.956], [0.496, 7.583, 22.182], [0.94, 4.886, 19.508], [5.604, 8.274, 19.162], [0.655, 7.698, 20.073], [0.497, 9.02, 23.708], [7.496, 6.214, 23.648], [3.606, 4.872, 19.572], [2.246, 4.921, 23.28], [7.495, 2.336, 22.182], [3.236, 3.278, 17.145], [9.902, 1.35, 17.104], [0.496, 2.335, 22.181], [5.746, 3.455, 21.886], [1.689, 8.559, 17.728], [3.735, 7.724, 20.023], [4.955, 3.987, 12.72], [5.749, 0.929, 21.7], [9.246, 4.92, 23.281], [0.494, 0.96, 23.652], [2.864, 6.171, 17.439], [2.269, 3.061, 19.198], [1.232, 8.065, 12.72], [6.264, 2.239, 14.402], [2.354, 9.754, 19.642], [3.776, 10.103, 13.031], [5.261, 7.816, 14.922], [4.466, 10.203, 15.466], [7.165, 9.61, 15.227], [8.632, 3.928, 14.486], [0.291, 8.656, 15.355], [3.897, 2.989, 10.559], [5.694, 3.593, 18.417], [3.318, 2.224, 14.526], [3.028, 4.756, 13.329], [5.808, 8.77, 17.321], [9.889, 3.769, 16.172]]}, "structure_after_r2SCAN": {"cell_angstrom": [10.5, 10.5, 29.0], "elements": "O Si O O O O O O O O O O O Si Si Si O O Si Si O O O O Si Si O Si Si O Si O Si O O O O Si O Si Si O O O Si O O O O O Si O O O O O O O Si O Si O Si O O Si Si Si Si O O O O Hf O O O Hf O O O Hf O O Hf O O Hf Hf O O Hf O O O O Hf O O O O Hf Hf O Hf O Hf Hf O Hf O O O Hf O O Hf O O Hf O O O Hf Hf O Hf O O O O Hf Hf O O Hf O O O O O Hf O O Y Tl Tl Y Tl O O O O O Tl O O Y O Y", "tags": "1001100011101111001100100000111001101100011111010110100111100001110011001211212221112211222111111221212222212112122211212211211122122112211122211111111111111111", "positions_angstrom": [[5.804, 6.616, 18.416], [8.002, 7.991, 6.177], [7.133, 3.147, 7.548], [7.978, 6.494, 9.562], [3.074, 8.104, 9.929], [8.863, 3.274, 5.64], [6.727, 7.056, 5.791], [1.797, 2.548, 8.627], [8.869, 8.298, 13.022], [5.345, 5.588, 15.348], [1.785, 0.909, 15.375], [3.029, 1.208, 6.713], [9.858, 10.409, 12.184], [6.245, 0.49, 11.094], [0.596, 4.851, 11.155], [5.858, 9.468, 15.542], [7.755, 9.486, 5.516], [6.931, 1.698, 5.292], [8.941, 4.014, 12.842], [6.236, 6.717, 14.571], [6.109, 5.636, 7.924], [7.339, 0.576, 7.652], [10.447, 3.979, 9.946], [2.779, 5.827, 8.529], [5.842, 5.8, 6.336], [6.678, 1.872, 8.419], [9.803, 2.257, 8.096], [6.895, 0.259, 6.093], [4.475, 8.85, 9.558], [6.372, 6.335, 12.995], [1.798, 2.109, 14.25], [10.271, 7.116, 8.308], [10.006, 3.238, 6.778], [7.682, 6.955, 15.278], [7.548, 4.113, 12.04], [5.298, 10.439, 6.095], [3.506, 5.948, 11.315], [6.197, 4.995, 12.076], [10.113, 4.796, 7.224], [2.876, 5.554, 6.929], [8.895, 7.682, 8.967], [5.92, 5.297, 10.504], [9.936, 5.167, 12.249], [6.86, 1.608, 10.006], [8.815, 9.252, 11.718], [9.496, 2.519, 12.46], [8.03, 8.326, 7.762], [1.119, 6.262, 10.51], [1.516, 6.285, 6.344], [5.573, 1.223, 12.322], [-0.007, 1.362, 11.993], [4.183, 9.732, 8.261], [7.396, 9.946, 11.486], [0.881, 2.665, 6.128], [4.234, 6.1, 6.206], [9.25, 8.625, 10.257], [1.364, 1.39, 12.855], [5.038, 9.996, 10.553], [2.698, 6.49, 10.06], [3.01, 3.944, 6.736], [10.464, 6.344, 6.885], [6.355, 4.455, 5.521], [4.367, 0.51, 7.299], [1.748, 4.003, 11.871], [0.345, 1.409, 10.42], [6.388, 6.3, 9.357], [2.219, 2.569, 7.047], [7.271, 3.165, 5.936], [0.327, 2.557, 9.317], [5.611, 7.72, 9.392], [9.401, 7.14, 5.878], [5.075, 1.674, 8.201], [0.638, 2.624, 19.9], [9.46, 10.543, 23.072], [4.271, 2.655, 19.929], [4.882, 10.416, 19.284], [5.96, 9.079, 21.679], [9.594, 5.261, 19.535], [2.46, 1.302, 21.492], [2.461, 3.828, 21.68], [7.71, 1.336, 23.448], [9.528, 8.668, 18.977], [1.008, 3.43, 14.644], [2.478, 6.739, 14.288], [7.709, 7.961, 21.969], [4.208, 6.587, 23.44], [2.495, 1.161, 17.872], [4.62, 5.208, 17.157], [2.46, 10.544, 23.074], [4.211, 9.395, 23.5], [9.458, 1.297, 21.489], [9.613, 1.88, 18.892], [5.456, 1.594, 17.165], [9.422, 3.83, 18.191], [10.621, 10.506, 18.941], [7.656, 8.596, 19.784], [5.945, 5.143, 19.763], [4.21, 1.337, 23.444], [2.46, 9.077, 21.681], [7.777, 4.891, 20.238], [5.961, 6.553, 21.487], [2.427, 6.736, 19.208], [4.21, 2.712, 21.973], [9.46, 3.822, 21.684], [5.96, 5.296, 23.069], [7.707, 4.147, 23.499], [4.208, 7.963, 21.97], [1.63, 7.359, 15.91], [7.709, 9.395, 23.495], [8.83, 8.528, 15.058], [0.244, 6.097, 16.124], [0.711, 4.144, 23.499], [9.324, 6.805, 18.467], [5.961, 10.546, 23.072], [9.462, 9.074, 21.681], [0.707, 6.585, 23.449], [5.789, 1.739, 19.049], [7.718, 1.959, 19.594], [9.463, 6.546, 21.488], [3.714, 1.632, 16.278], [2.454, 6.551, 21.49], [4.211, 4.146, 23.498], [9.311, 9.251, 17.078], [0.632, 10.412, 16.778], [0.71, 7.957, 21.974], [1.143, 5.232, 19.345], [5.796, 8.617, 18.954], [0.878, 8.067, 19.878], [0.711, 9.394, 23.5], [7.709, 6.588, 23.44], [3.808, 5.225, 19.355], [2.46, 5.295, 23.072], [7.709, 2.709, 21.974], [3.42, 3.616, 16.941], [10.06, 1.654, 16.938], [0.71, 2.709, 21.973], [5.96, 3.829, 21.678], [1.87, 8.902, 17.528], [3.932, 8.086, 19.812], [5.032, 4.107, 12.706], [5.963, 1.303, 21.492], [9.46, 5.294, 23.072], [0.708, 1.334, 23.444], [3.008, 6.507, 17.248], [2.462, 3.404, 19.002], [1.256, 8.192, 12.504], [6.398, 2.394, 14.303], [2.548, 10.101, 19.435], [3.786, 10.118, 13.0], [5.417, 8.134, 14.68], [4.648, 10.515, 15.296], [7.361, 9.863, 15.027], [8.65, 4.132, 14.401], [0.42, 8.938, 15.184], [3.906, 2.862, 10.694], [5.908, 3.955, 18.211], [3.383, 2.5, 14.323], [3.116, 4.912, 13.297], [5.989, 9.072, 17.105], [9.982, 4.07, 16.024]]}, "run_times": ["melt and quench of 2 cells with the learned potential PET-MAD, 64 runs (160 atoms): 2,143 to 5,660 s each on 4 vCPUs (AMD EPYC, Intel Xeon).", "r²SCAN relaxation, 124 runs (160 atoms): 97 to 1,588 s each on 16 vCPUs (AMD EPYC, Intel Xeon).", "HSE06 single point, 4 runs (160 atoms): 531 to 1,010 s each on 16 vCPUs (AMD EPYC, Intel Xeon)."]}